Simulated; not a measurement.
{"formula": "Tb3WO6(BO3)", "space_group": "P6_3", "property": "lattice thermal conductivity", "of": {"temperature_K": 600}, "method": {"name": "the phonons' Boltzmann equation with three-phonon, four-phonon and isotope scattering, and wave-like tunnelling between branches, on forces from r²SCAN", "program": "Our DFT code, phono3py 4.13 and FourPhonon 1.3, with our own scripts for the force constants", "known_error": "In our test of r²SCAN near 300 K on 7 crystals with such strongly damped phonons, it was typically a factor of 1.4 from the measured value, and mostly too low."}, "notes": ["The crystal is taken as perfectly ordered, and any mixing of its elements on one kind of site, as in a solid solution, would usually lower the conductivity, and greatly if their masses differ widely.", "The conductivity is a mean over directions, for the perfect lattice as it is at 0 K, whether or not that survives to this temperature.", "The force constants were fitted to the forces in 50 randomly displaced supercells, with Born charges found by perturbation theory in our DFT code with r²SCAN.", "The strongest bonds set the cubic forces' share, which says little of a loosely held atom.", "The carriers' medians are weighted by the heat that each mode carries, and that of the free path needn't be the product of the other two. These medians follow whichever modes still carry the heat, so more scattering can raise them.", "Branches are counted from the lowest at each wavevector.", "The phonons' mesh has 225 wavevectors, and a listed mode's share of the heat is that of all its equivalent wavevectors together. The modes nearest Γ also stand for the longer waves that the mesh misses, so their shares, and those of the lowest frequencies, depend on the mesh.", "Tunnelling between branches is in the conductivity, and is left out of the shares of the heat and of the medians.", "The 4f levels of Tb, which scatter phonons and hold heat in a real crystal, are left out.", "An element's sites are numbered in the order in which the structure lists them.", "Wavevectors q are in the reciprocal axes of the conventional cell.", "Our tests of these vibrations against measurement had no crystal with a partly filled 4f shell in the core.", "The values leave out spin–orbit coupling.", "The remaining notes are on the crystal's structure and ground state.", "Tb is calculated as trivalent, with its 4f electrons held in the core, so their moment and levels are left out. Its PAW file is pslibrary's, regenerated with an added f projector that was set by agreement with VASP.", "Tb's filled 4f level can really lie above the anions' bands, and narrow the gap greatly.", "The gap in r²SCAN is usually too narrow, unless a real 4f level lies inside it.", "The ground state's values with spin–orbit coupling are our DFT code's without it, plus the changes that VASP finds in r²SCAN, since our DFT code can't add it with our PAW files that hold 4f electrons in the core."], "caution": "Some of these results are doubtful; see the notes after them.", "values": {"conductivity_W_per_m_K": 1.8, "conductivity_by_axis_W_per_m_K": {"a": 1.6, "b": 1.6, "c": 2.1}, "isotopically_pure_conductivity_W_per_m_K": 1.8, "conductivity_in_100_nm_grains_W_per_m_K": 1.6, "conductivity_by_axis_within_one_100_nm_grain_W_per_m_K": {"a": 1.5, "b": 1.5, "c": 1.8}, "frequency_below_which_heat_is_carried_in_100_nm_grains_cm-1": {"50%": 54, "90%": 289}, "percent_of_heat_by_the_lowest_three_branches_in_100_nm_grains": 72, "lattice_thermal_diffusivity_mm2_per_s": 0.57, "isochoric_heat_capacity_MJ_per_m3_K": 3.12, "heat_carriers": {"median_free_path_nm": 12, "median_speed_km_per_s": 2.7, "median_lifetime_ps": 4.0, "percent_of_heat_capacity_that_carries_half_the_heat": 0.52}, "frequency_below_which_heat_is_carried_cm-1": {"50%": 48, "90%": 216}, "percent_of_heat_by_frequency_cm-1": {"0 to 50": 53, "50 to 100": 30, "100 to 150": 5, "150 to 200": 2, "200 to 250": 1, "250 to 300": 1, "300 to 350": 2, "350 to 400": 1, "400 to 450": 1, "over 450": 5}, "percent_of_heat_by_branch": {"1": 22, "2": 35, "3": 20, "4": 3, "5": 2, "6": 2, "7 to 84": 18}, "modes_that_carry_the_most_heat": [{"branch": 2, "at": "q = (1/5, 0, 1/9)", "equivalent_wavevectors": 12, "frequency_cm-1": 34, "speed_km_per_s": 2.8, "lifetime_ps": 17, "percent_of_heat": 12.2}, {"branch": 1, "at": "q = (1/5, 0, 1/9)", "equivalent_wavevectors": 12, "frequency_cm-1": 32, "speed_km_per_s": 2.7, "lifetime_ps": 8.2, "percent_of_heat": 5.3}, {"branch": 3, "at": "q = (1/5, 0, 0)", "equivalent_wavevectors": 6, "frequency_cm-1": 47, "speed_km_per_s": 4.8, "lifetime_ps": 4.1, "percent_of_heat": 5.1}, {"branch": 2, "at": "q = (1/5, 0, 0)", "equivalent_wavevectors": 6, "frequency_cm-1": 26, "speed_km_per_s": 2.8, "lifetime_ps": 12, "percent_of_heat": 5.0}, {"branch": 3, "at": "q = (1/5, 0, 1/9)", "equivalent_wavevectors": 12, "frequency_cm-1": 58, "speed_km_per_s": 4.5, "lifetime_ps": 2.7, "percent_of_heat": 5.0}, {"branch": 3, "at": "q = (0, 0, 1/9)", "equivalent_wavevectors": 2, "frequency_cm-1": 38, "speed_km_per_s": 5.4, "lifetime_ps": 12, "percent_of_heat": 4.8}, {"branch": 1, "at": "q = (1/5, 0, 0)", "equivalent_wavevectors": 6, "frequency_cm-1": 25, "speed_km_per_s": 2.7, "lifetime_ps": 11, "percent_of_heat": 4.5}, {"branch": 2, "at": "q = (1/5, 1/5, 1/9)", "equivalent_wavevectors": 12, "frequency_cm-1": 48, "speed_km_per_s": 2.7, "lifetime_ps": 5.7, "percent_of_heat": 2.9}], "heat_capacity_weighted_anharmonic_linewidth_percent_of_frequency": 5.2, "cubic_forces_at_classical_thermal_displacements_percent_of_harmonic": 20, "four_phonon_percent_of_heat_carrying_phonons_scattering": 9, "tunnelling_percent_of_conductivity": 34}, "structure": {"cell": {"a": 8.478, "c": 5.363}, "sites": [["Tb", "6c", 0.0833, 0.358, 0], ["W", "2b", "1/3", "2/3", 0.458], ["B", "2a", 0, 0, 0.3368], ["O", "6c", 0.0523, 0.181, 0.3462], ["O", "6c", 0.1337, 0.619, 0.2245], ["O", "6c", 0.1977, 0.7315, 0.6653]], "relaxed_in": "r²SCAN", "starting_structure": "a calculated one from the Materials Project"}, "ground_state": {"method": "r²SCAN", "program": "our DFT code", "energy_above_hull_meV_per_atom": 3, "magnetic_order_without_4f_moments": "none"}, "notes_on_the_results": {"notes": ["The conductivity would be 7% higher without four-phonon scattering, and unchanged in the relaxation-time approximation.", "Our own correction for the longest sound waves, which phono3py's mesh samples poorly, gives 12% of the conductivity.", "The grains' walls are taken to scatter every phonon. The conductivity in grains includes 0.61 W/(m K) of tunnelling, which was calculated again with the walls' scattering added to the modes' widths. The values by axis within one grain include tunnelling.", "Tunnelling isn't calculated again for the mean values without four-phonon scattering and with one isotope of each element, but is held at 0.60 W/(m K).", "By the fitted force constants, the lowest optical mode at Γ is 94 cm⁻¹, moving the atoms mostly perpendicular to c, with 81% of its kinetic energy on Tb and 18% on O (13% on O3); and the lowest mode of the waves that double the cell, at M, is 57 cm⁻¹, moving the atoms mostly along c, with 61% of its kinetic energy on Tb, 22% on O (11% on O1) and 15% on W. A mode can be low because its atoms are heavy, so these shares needn't show which atom is held most loosely.", "At 600 K its phonons are strongly damped. Heat then also shifts their frequencies, which is left out, and can change the value by a third or more.", "A separate calculation of its harmonic spectrum, by frozen waves, found no imaginary mode at its own wavevectors."]}, "run_times": {"this_property": ["Drawing of randomly displaced supercells: 3 s on 4 vCPUs (AMD EPYC).", "Our DFT code, r²SCAN single point, 54 runs: from 9 s (84 atoms, 4 k-points) to 46 s (140 atoms, 2×2×2 k-mesh) on 16 vCPUs (AMD EPYC), summing to 16 min.", "Our DFT code, r²SCAN DFPT permittivity and Born charges with their ground state (28 atoms, 45 k-points): 2.3 min on 16 vCPUs (AMD EPYC).", "phono3py and FourPhonon, phonon Boltzmann transport with three-phonon scattering and randomly sampled four-phonon processes, after a fit of force constants to given forces (28 atoms, 225 three-phonon q-points): 3.9 min on 16 vCPUs (AMD EPYC).", "Together these used 6.0 vCPU-hours."]}}